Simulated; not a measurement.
{"formula": "Ra2GeF8", "space_group": "C2/m", "property": "refractive index and optical absorption", "method": {"name": "r²SCAN by independent particles, moved to HSE06's gap, without excitons, local fields, phonons or spin–orbit coupling", "program": "dft", "known_error": "In our tests on 54 crystals with direct gaps over 1.2 eV, it missed the refractive index measured below the gap by 3% on average, while Abbe numbers were about a quarter too high, and absorption near the edge was often only half the measured."}, "notes": ["The onsets rest on HSE06's gap, which is too narrow in such halides, and leave out excitons, which lower a real edge and so take back part of that error. In our tests on five, that gap lay from 1.5 eV under the measured edge of absorption to 0.3 above it.", "The remaining notes are on the crystal's structure and ground state.", "Nearly all the compounds of Ra from which the hull is built are copies of like elements' compounds, so a missing competing phase is likelier than usual.", "The gap of a halide in r²SCAN is typically 25 to 35% too narrow, by our tests."], "caution": "Some of these results are doubtful; see the notes after them.", "values": {"refractive_index_at_long_wavelengths": 1.51, "electronic_permittivity": 2.29, "refractive_index_at_589_nm": 1.52, "birefringence_at_long_wavelengths": 0.007, "birefringence_at_589_nm": 0.008, "abbe_number": 100, "onset_of_direct_absorption_at_1_per_μm_eV": 8.26, "onset_above_band_gap_eV": 0.27, "onset_of_direct_absorption_at_10_per_μm_eV": 9.28, "direct_absorption_at_589_nm_per_μm": 0, "efficiency_of_an_ideal_solar_cell_0.5_μm_thick_by_direct_absorption_percent": 0.0}, "structure": {"cell": {"a": 6.335, "b": 15.464, "c": 4.743, "beta": 129.53}, "sites": [["Ra", "4g", 0, 0.3408, 0], ["Ge", "2a", 0, 0, 0], ["F", "4h", 0, 0.2428, 0.5], ["F", "4i", 0.2174, 0, 0.8768], ["F", "8j", 0.2114, 0.0844, 0.3225]], "relaxed_in": "r²SCAN", "starting_structure": "a guess, made by putting other elements into another crystal's structure, with its cell estimated from like compounds, by learned potentials and a fit to DFT's volumes"}, "ground_state": {"method": "r²SCAN", "program": "dft", "energy_above_hull_meV_per_atom": 15, "magnetic_order": "none"}, "notes_on_the_results": {"notes": ["Every transition is moved up by 1.34 eV, which makes the least direct gap 8.00 eV, as in HSE06. That is also its band gap, to within 0.02 eV.", "The transition across r²SCAN's least direct gap, at Γ, is weak: its Kane energy 2|p|²/m is 0.77 eV, as a mean over polarisations. The first transition at that point whose mean Kane energy is 1 eV or more lies 0.27 eV higher.", "Some polarisation reaches 1 per μm at 8.04 eV, and at 8.40 eV all of them do, a spread of 0.37 eV. The first polarisation lies at 7° from a and the last along b, 90° apart.", "Up to 15 eV, the mean ε₂, smoothed by 0.1 eV, has peaks of 1.7 at 10.9 eV, 1.9 at 12.0 eV and 2.8 at 13.3 eV.", "Spin–orbit coupling, which is left out, narrows the least direct gap by 0.06 eV, and may move the onsets by as much."]}, "run_times": {"this_property": ["HSE06 single point with band energies (11 atoms, 32 k-points, bands at 4 k-points): 63 s on 16 vCPUs (Intel Xeon).", "r²SCAN single point with independent-particle optics, 2 runs (11 atoms, 105 k-points): 40 s (1 k-point for the optics, 38 empty bands) and 8.2 min (53 empty bands, k·p interpolation between the k-points) on 4 vCPUs (Intel Xeon).", "Together these used 52 vCPU-minutes."]}}